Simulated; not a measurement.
{"fragment": "CH3C(C)OH", "formula": "C3H4O", "face": "CsCl-type RuSi(110)", "about": "Part of a network of reactions for the thermal atomic layer deposition of RuSi on itself. The slab was cut from the crystal at rev-vdW-DF2's lattice (a = 2.931 Å), and is 6.3 Å thick, with its lowest 50% of atoms held and Ru and Si outermost. In rev-vdW-DF2 it had the lowest surface energy of 8 endings of 5 low-index faces that aren't polar, each in its smallest cell, at chemical potentials midway between those of the film's equilibria with its two neighbouring solids. In rev-vdW-DF2's tests of this slab with Cl, CO and an adatom, a finer k-mesh than the energies' moved an energy of adsorption by up to 0.03 eV (1.5%), a wider cell (where the site was the same) by 0.02 eV (1.1%), and more held layers by 0.04 eV (2.2%), where the percentages are of those energies' mean size. The film is taken to be this form of the crystal, though it may grow in another, or be amorphous.", "method": "Plane-wave PAW DFT. rev-vdW-DF2 made the structures and vibrations, from starts that learned potentials proposed, and r²SCAN+rVV10, optB88-vdW and RPBE are single points on those structures. optB88-vdW is close kin to rev-vdW-DF2, so their agreement shows little, and RPBE has no dispersion, so it binds large fragments too weakly. A star marks what is adsorbed. Each fragment is alone in its cell on a clean face, where a film that grows is crowded and rough. Energies are electronic, with no zero-point energy unless they say so. The slab is Ru32Si32, with its lowest 32 atoms held, in a cell of 0.97 nm² by 22.5 Å, with a dipole correction. Its k-mesh is 2×2 shifted for structures and 3×3 for energies, which are extrapolated from a Gaussian smearing of 0.2 eV. Each energy had a search for lower electronic states. rev-vdW-DF2's also tested for a magnet, and the other methods have spin only where it found one. Free molecules and solids were relaxed in rev-vdW-DF2 too, in cells and meshes of their own, and each method has one cutoff for them and the slab. Atoms count as bonded within 1.22 times the sum of their covalent radii plus 0.1 Å, and hollows of different stacking aren't told apart. Wavenumbers are with the slab held still, so by the reduced mass the stretch of a bond to one of its atoms is too low, by up to about half where that atom is much the lighter.", "search": "The learned potential PET-MAD relaxed 112 starts, which were made by docking it at random sites. It then tried 64 changes to the lowest. Another learned potential relaxed 144 more starts. DFT relaxed 4 of the proposed structures.", "known_errors": ["Against 9 binding energies of H, O and small molecules on Ru, Rh and Ir, derived from measurements, the mean absolute error was 0.33 eV (29% of the mean size) in rev-vdW-DF2, 0.49 (43%) in r²SCAN+rVV10, 0.33 (29%) in optB88-vdW and 0.29 (25%) in RPBE. In rev-vdW-DF2, all of them were too strong. RPBE's error is mostly that of NH₃ and two alkanes, which it binds too weakly or not at all. In rev-vdW-DF2, 7 differences between them of over 0.2 eV (0.61 on average) were 25% off, and 100% had the right sign. So rev-vdW-DF2 missed our pass mark (0.2 eV and 25%, with differences under 50% off and 85% right in sign). Trends between faces are barely tested. No measured case had a halogen, a precursor or a large ligand, or was on Mo or a compound.", "A random 75 early fragments were searched again, about three times as hard and from another seed. In rev-vdW-DF2 that found a state over 0.1 eV lower (3% of a mean formation energy) in 6 of them, by at most 0.8 eV. The larger ones among them had had about 50 to 65 starts on PET-MAD, where later ones have 112."], "formation_energy_eV": {"reaction": "3 CH4(g) + H2O(g) → CH3C(C)OH* + 5 H2(g)", "rev-vdW-DF2": 3.1, "r²SCAN+rVV10": 3.47, "optB88-vdW": 3.09, "RPBE": 4.38, "range": "1.29 eV, 37% of their mean size (0.38 eV without RPBE)", "signs": "agree"}, "in_rev-vdW-DF2": {"bonded": "C to 2 Ru and 1 Si", "bonds_to_the_slab_Å": {"C1–Si(s)": [1.83], "C1–Ru(s)": [2.09, 2.18]}, "own_bonds_Å": {"C1–C2": 1.39, "C2–C3": 1.49, "C3–H4": 1.1, "C3–H5": 1.1, "C3–H6": 1.1, "C2–O7": 1.34, "O7–H8": 0.99}, "bader_charge_e": -0.86, "bader_charges_e": {"C1": -1.04, "C2": 0.56, "C3": 0.04, "H4": 0.04, "H5": 0.04, "H6": 0.03, "O7": -1.07, "H8": 0.54}, "work_function_eV": {"clean": 5.14, "with_it": 4.73}, "d_band_centre_of_the_bonded_atoms_when_clean_eV": -1.33, "largest_move_of_a_slab_atom_Å": 0.3, "wavenumbers_cm-1": "55 80 115 184 235 307 378 471 512 668 683 908 993 999 1196 1301 1355 1403 1412 1490 2937 3001 3044 3304", "poses_and_their_eV_above_it_on_the_structures_mesh": [["C to 2 Ru and 1 Si", 0.0], ["C to 2 Ru and 1 Si", 0.08], ["C to 2 Ru and 1 Si; C to 1 Ru", 0.24], ["C to 2 Ru and 2 Si", 0.44]], "structure_Å": "C1 0.00 0.00 1.11; C2 0.53 0.15 2.39; C3 0.42 1.36 3.26; H4 -0.26 1.13 4.09; H5 1.40 1.62 3.69; H6 0.03 2.22 2.70; O7 1.08 -0.89 3.03; H8 1.02 -1.67 2.42; Si(s) -1.15 0.95 0.05; Ru(s) 0.04 -1.70 -0.10; Ru(s) 1.69 0.66 -0.10"}, "run_times": ["a search for a fragment's poses with the learned potential PET-MAD (72 atoms): 504 s on 16 vCPUs (Intel Xeon).", "relaxations with a learned potential, and not DFT (72 atoms): 33 s on one shared H100.", "rev-vdW-DF2 relaxation of a slab, 5 runs (64 to 72 atoms): 22 to 232 s each on 16 vCPUs (AMD EPYC, Intel Xeon).", "rev-vdW-DF2 single point on a slab, with a search for lower electronic states, 3 runs (64 to 72 atoms): 13 to 245 s each on 16 vCPUs (AMD EPYC, Intel Xeon).", "r²SCAN+rVV10 single point on a slab, with a search for lower electronic states, 2 runs (64 to 72 atoms): 57 to 89 s each on 16 vCPUs (AMD EPYC).", "optB88-vdW single point on a slab, with a search for lower electronic states, 2 runs (64 to 72 atoms): 25 to 50 s each on 16 vCPUs (AMD EPYC, Intel Xeon).", "RPBE single point on a slab, with a search for lower electronic states, 2 runs (64 to 72 atoms): 15 to 58 s each on 16 vCPUs (AMD EPYC, Intel Xeon).", "rev-vdW-DF2 force constants of an adsorbate by finite differences in the DFT code, 2 runs (72 atoms): 276 to 493 s each on 16 vCPUs (Intel Xeon)."]}